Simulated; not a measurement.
{"formula": "GaAl7N8", "space_group": "Cm", "property": "a dopant's or impurity's charge states, levels and formation energy", "of": {"defect": "Na on Ga's site"}, "series": ["Guests on Ga's site in GaAl7N8 (Cm)", "Na on Ga's site in different crystals"], "results": {"r²SCAN": {"method": {"name": "r²SCAN supercell at one k-point, searched from several starting structures in PBEsol, corrected for its size, and set against HSE06's band edges, with the energies of the states that are stable or nearly so from a larger supercell of 128 atoms", "program": "VASP 6.6.1 for the supercells and the alignment of the band edges, and our DFT code for the host's permittivities, gap in HSE06 and competing phases, with our own scripts for the search, the relaxations and the size correction", "known_error": "As it's run here, against 16 measured levels of s and p elements on a site (12 in Si or Ge), this method was 0.09 eV off on average, or 7% of the gap (34% at worst), where guessing mid-gap is 31% off. That passed our mark. It gave no value for 2 more. The tests of the method as it's run here weren't blind: the calculation, and our rules for which values count, were refined after results on those cases had been seen, though nothing was fitted to them. Localised holes have come out as much as 0.8 eV too deep, which for Zn in Ga₂O₃ was 108% of the measured depth. Formation energies were checked only for 8 interstitial 3d metals in Si, and were 0.43 eV (16%) from measured ones on average, and mostly too low.", "formation_energies": "They are VASP's, all raised by 0.04 eV, which is our DFT code's difference from it on single points at a charge of −2, each with its own elements. That is because VASP's PAW files here are lighter."}, "values": {"host_band_gap_in_HSE06_eV": 5.23, "stable_charges": [0, -1, -2], "further_charges_may_be_stable": true, "transition_levels": [{"charges": "0/-1", "above_valence_band_eV": null, "below_conduction_band_eV": null}, {"charges": "-1/-2", "rests_on": "the carrier's orbital in the distorted cell without it, which avoids self-interaction", "above_valence_band_eV": 2.23, "below_conduction_band_eV": 3.0, "kind": "hole localised at the defect"}], "formation_energy_with_fermi_level_at_valence_band_top_eV": {"0": null, "-1": 6.82, "-2": 9.05}, "formation_energy_with_fermi_level_in_mid_gap_eV": 3.82, "growth_for_these_energies": {"favours_the_defect": "most", "chemical_potentials_from_elements_at_0_K_eV": {"Na": -0.15, "Ga": -0.27}, "in_equilibrium_with": ["N₂ gas at 1000 K and 1 bar", "solid Na₇Ga₁₃", "solid GaN from the Materials Project"]}, "unpaired_electrons": {"-1": 1, "-2": 0}, "capture_of_a_carrier": {"charge_before": -1, "captures": "electron", "zero_phonon_line_eV": 3.0, "relaxation_energy_eV": 0.66, "mean_phonon_energy_meV": 78, "huang_rhys_factor": 8.4, "classical_barrier_to_nonradiative_capture_eV": 2.07, "emission_peak_if_radiative_eV": 2.34, "emission_width_at_300_K_eV": 0.56}}, "bader_charges": {"method": "Bader's partition of r²SCAN's density in our DFT code, on VASP's structures and spins, in units of e. They are usually much smaller than formal charges.", "by_the_cell's_charge": {"−2": {"guest": 0.81, "atom_that_it_replaces": 1.65, "nearest_neighbours": [{"element": "N", "count": 4, "mean_charge": -2.45, "in_the_perfect_crystal": -2.29}]}}}, "second_code": {"method": "Our DFT code repeated the stable states in r²SCAN as single points on VASP's structures and spins, with its own PAW files and its own energies of the elements. It then searched each for a lower electronic state, with the spin free and the atoms held. The structures, the band edges, any change in a larger supercell and any hydrogen-like estimate are taken from the first calculation, so those aren't checked. For a localised carrier only the closed shell at its structure was repeated, since its energy is taken from that.", "levels_above_valence_band": {"(−1/−2)": {"VASP_eV": 2.23, "dft_eV": 2.21, "difference_as_percent_of_the_gap": -0.5}}, "formation_energy_from_the_elements_in_mid_gap": {"VASP_eV": 3.9, "dft_eV": 3.94, "difference_as_percent": 0.9}, "search_by_charge": {"−2": "It found no state more than 0.05 eV lower."}}}, "HSE06": {"method": {"name": "HSE06 supercell at one k-point, with the atoms relaxed from where r²SCAN left them after a search in PBEsol, and from its own state with a further hole, and corrected for its size, with r²SCAN's changes of energy in a larger supercell of 128 atoms", "program": "Our DFT code, after the semilocal runs in VASP 6.6.1, with our own scripts for the search, the relaxations and the size correction", "known_error": "As it's run here, against 18 measured levels of s and p elements on a site (13 in Si or Ge), this method was 0.08 eV off on average, or 9% of the gap (36% at worst), and mostly too high, where guessing mid-gap is 32% off. That passed our mark. The tests of the method as it's run here weren't blind: the calculation, and our rules for which values count, were refined after results on those cases had been seen, though nothing was fitted to them. It usually binds a localised hole less deeply than the study in r²SCAN does."}, "values": {"host_band_gap_eV": 5.23, "stable_charges": [1, 0, -1, -2], "further_charges_may_be_stable": true, "transition_levels": [{"charges": "+1/0", "above_valence_band_eV": 0.85, "below_conduction_band_eV": 4.38}, {"charges": "0/-1", "above_valence_band_eV": 1.32, "below_conduction_band_eV": 3.91}, {"charges": "-1/-2", "above_valence_band_eV": 1.84, "below_conduction_band_eV": 3.39}], "capture_of_a_carrier": {"charge_before": -1, "captures": "electron", "zero_phonon_line_eV": 3.39, "relaxation_energy_eV": 0.74, "mean_phonon_energy_meV": 76, "huang_rhys_factor": 9.7, "classical_barrier_to_nonradiative_capture_eV": 2.38, "emission_peak_if_radiative_eV": 2.65, "emission_width_at_300_K_eV": 0.59}}}, "DD-RSH-CAM": {"method": {"name": "DD-RSH-CAM supercell at one k-point, with the atoms relaxed from where r²SCAN left them after a search in PBEsol, and from its own state with a further hole, and corrected for its size, with r²SCAN's changes of energy in a larger supercell of 128 atoms", "program": "Our DFT code, after the semilocal runs in VASP 6.6.1, with our own scripts for the search, the relaxations and the size correction", "known_error": "As it's run here, against 16 measured levels of s and p elements on a site (13 in Si or Ge), this method was 0.10 eV off on average, or 10% of the gap (42% at worst), and mostly too high, where guessing mid-gap is 31% off. That passed our mark. It gave no value for 2 more. The tests of the method as it's run here weren't blind: the calculation, and our rules for which values count, were refined after results on those cases had been seen, though nothing was fitted to them. Localised holes have come out over 1 eV too deep, which for Li in MgO is over 150% of the measured depth."}, "values": {"host_band_gap_eV": 5.99, "stable_charges": [1, 0, -1, -2], "further_charges_may_be_stable": true, "transition_levels": [{"charges": "+1/0", "above_valence_band_eV": 1.51, "below_conduction_band_eV": 4.48}, {"charges": "0/-1", "above_valence_band_eV": 2.01, "below_conduction_band_eV": 3.98}, {"charges": "-1/-2", "above_valence_band_eV": 2.51, "below_conduction_band_eV": 3.48}], "capture_of_a_carrier": {"charge_before": -1, "captures": "electron", "zero_phonon_line_eV": 3.48, "relaxation_energy_eV": 0.77, "mean_phonon_energy_meV": 78, "huang_rhys_factor": 9.9, "classical_barrier_to_nonradiative_capture_eV": 2.39, "emission_peak_if_radiative_eV": 2.71, "emission_width_at_300_K_eV": 0.6}}}}, "agreement": "The functionals r²SCAN, HSE06 and DD-RSH-CAM agree that this defect can turn negative (an acceptor level), but not on whether it can also turn positive (a donor level): in r²SCAN it is stable at a charge of 0, −1 and −2; in HSE06 and DD-RSH-CAM at +1, 0, −1 and −2. A level counts here however deep it is, and needn't dope the crystal. In r²SCAN a state at a disputed charge isn't counted, so that difference may not be real. Further charges may be stable in each. Of the levels that can be compared, (+1/0) differs most: HSE06 and DD-RSH-CAM put it 16% and 25% of the way up their gaps, and differ by 9% of the gap. Levels that aren't settled in r²SCAN are left out of this comparison, and may differ more. These results aren't independent: the hybrids start from r²SCAN's structures and spins, from each other's, or from their own with a further hole, and try no other charge, and r²SCAN takes HSE06's band edges.", "formation_energy_from_the_elements_in_mid_gap": {"about": "The guest comes from its element at 0 K, and any atom that it replaces returns to its own, so no compound limits their chemical potentials. The Fermi level is in the middle of HSE06's gap, and each method has its own lowest charge there. The elements have r²SCAN's structures and magnetic orders in each method, but for weak moments and moves worth under 0.05 eV, and any change that r²SCAN found in a larger supercell is added in each, unless the notes on HSE06 say otherwise. Unless it's noted otherwise, the r²SCAN and rev-vdW-DF2 values are VASP's, shifted by our DFT code's difference from it on single points in r²SCAN. The HSE06 value comes from the same code and supercells as its levels, with no dispersion forces. The rev-vdW-DF2 value comes from single points in VASP on r²SCAN's structures and spins, at each charge within 0.5 eV of the lowest in r²SCAN. HSE06's and rev-vdW-DF2's formation energies haven't been checked against measurements.", "r²SCAN": {"program": "VASP, shifted towards our DFT code", "charge": -2, "energy_eV": 3.94}, "HSE06": {"program": "our DFT code", "charge": -2, "energy_eV": 4.04, "by_charge_with_fermi_level_at_valence_band_top_eV": {"+1": 5.26, "0": 6.11, "−1": 7.43, "−2": 9.27}}, "rev-vdW-DF2": {"program": "VASP, shifted towards our DFT code", "charge": -2, "energy_eV": 3.82}, "agreement": {"on_the_sign": "they agree", "spread_eV": 0.22, "spread_as_percent_of_the_mean_size": 6}}, "explaining_quantities": {"about": "These are for the first supercell, and the charges that came out stable, except those whose energy is only an estimate. Each functional relaxes from the last one's structure, and stops once it's predicted to gain under 8 meV more (16 in r²SCAN, after its first step), so distances may be a few hundredths of an Å off its own minimum, or still the last one's. One k-point can split bonds that should be equal, by as much as 6% for a soft centre in a narrow gap, and so a splitting of that size doesn't show a real distortion. A guest's move off its site may be false too. Orbitals are Kohn–Sham ones at the supercell's one k-point, which misses the band edges, and count from that functional's own valence-band top with no correction for the cell's charge, so they aren't transition levels. The nearest atoms needn't all be bonded.", "host_band_edges_on_r²SCAN's_structure_with_the_mean_potentials_aligned": {"r²SCAN": {"valence_band_top_eV": 0.0, "conduction_band_bottom_eV": 4.48}, "HSE06": {"valence_band_top_eV": -0.63, "conduction_band_bottom_eV": 4.59}}, "host_static_permittivity_in_r²SCAN_principal_values": [8.0, 8.0, 9.3], "r²SCAN": {"moments_and_shares": "within VASP's atomic spheres", "nearest_atoms_of_the_replaced_atom_Å": {"N": [1.94, 1.94, 1.94, 1.95]}, "by_charge": {"-1": {"nearest_atoms_Å": {"N": [2.15, 2.16, 2.17, 2.19]}, "guest_off_its_site_Å": 0.05, "largest_move_of_a_host_atom_Å": 0.28, "percent_of_the_trapped_carrier_on_the_guest": 3}, "-2": {"nearest_atoms_Å": {"N": [2.16, 2.16, 2.16, 2.2]}, "guest_off_its_site_Å": 0.02, "largest_move_of_a_host_atom_Å": 0.23, "the_cell's_moment_μB": 0, "highest_filled_orbital": {"eV": 0.82, "percent_on_the_guest": 2}, "lowest_empty_orbital": {"eV": 5.68, "percent_on_the_guest": 0}}}}, "HSE06": {"moments_and_shares": "Hirshfeld's and Voronoi's, in our DFT code", "nearest_atoms_of_the_replaced_atom_Å": {"N": [1.93, 1.93, 1.94, 1.95]}, "by_charge": {"+1": {"nearest_atoms_Å": {"N": [2.18, 2.18, 2.18, 2.22]}, "guest_off_its_site_Å": 0.08, "largest_move_of_a_host_atom_Å": 0.29, "the_cell's_moment_μB": 3, "moment_on_the_guest_μB": 0.08, "highest_filled_orbital": {"eV": 0.32, "percent_on_the_guest": 9}, "lowest_empty_orbital": {"eV": 1.52, "percent_on_the_guest": 5}}, "0": {"nearest_atoms_Å": {"N": [2.15, 2.19, 2.19, 2.21]}, "guest_off_its_site_Å": 0.07, "largest_move_of_a_host_atom_Å": 0.3, "the_cell's_moment_μB": 2, "moment_on_the_guest_μB": 0.06, "highest_filled_orbital": {"eV": 0.6, "percent_on_the_guest": 4}, "lowest_empty_orbital": {"eV": 1.75, "percent_on_the_guest": 6}}, "-1": {"nearest_atoms_Å": {"N": [2.15, 2.16, 2.2, 2.21]}, "guest_off_its_site_Å": 0.03, "largest_move_of_a_host_atom_Å": 0.31, "the_cell's_moment_μB": 1, "moment_on_the_guest_μB": 0.03, "highest_filled_orbital": {"eV": 0.63, "percent_on_the_guest": 4}, "lowest_empty_orbital": {"eV": 1.93, "percent_on_the_guest": 5}}, "-2": {"nearest_atoms_Å": {"N": [2.16, 2.16, 2.17, 2.2]}, "guest_off_its_site_Å": 0.01, "largest_move_of_a_host_atom_Å": 0.24, "the_cell's_moment_μB": 0, "highest_filled_orbital": {"eV": 0.74, "percent_on_the_guest": 4}, "lowest_empty_orbital": {"eV": 6.42, "percent_on_the_guest": 1}}}}, "DD-RSH-CAM": {"moments_and_shares": "Hirshfeld's and Voronoi's, in our DFT code", "nearest_atoms_of_the_replaced_atom_Å": {"N": [1.94, 1.93, 1.94, 1.95]}, "by_charge": {"+1": {"nearest_atoms_Å": {"N": [2.19, 2.19, 2.19, 2.21]}, "guest_off_its_site_Å": 0.11, "largest_move_of_a_host_atom_Å": 0.29, "the_cell's_moment_μB": 3, "moment_on_the_guest_μB": 0.09, "highest_filled_orbital": {"eV": 0.3, "percent_on_the_guest": 7}, "lowest_empty_orbital": {"eV": 2.66, "percent_on_the_guest": 8}}, "0": {"nearest_atoms_Å": {"N": [2.15, 2.19, 2.19, 2.21]}, "guest_off_its_site_Å": 0.06, "largest_move_of_a_host_atom_Å": 0.3, "the_cell's_moment_μB": 2, "moment_on_the_guest_μB": 0.06, "highest_filled_orbital": {"eV": 0.62, "percent_on_the_guest": 4}, "lowest_empty_orbital": {"eV": 3.01, "percent_on_the_guest": 7}}, "-1": {"nearest_atoms_Å": {"N": [2.15, 2.15, 2.2, 2.21]}, "guest_off_its_site_Å": 0.03, "largest_move_of_a_host_atom_Å": 0.3, "the_cell's_moment_μB": 1, "moment_on_the_guest_μB": 0.03, "highest_filled_orbital": {"eV": 0.65, "percent_on_the_guest": 4}, "lowest_empty_orbital": {"eV": 3.19, "percent_on_the_guest": 6}}, "-2": {"nearest_atoms_Å": {"N": [2.16, 2.16, 2.17, 2.21]}, "guest_off_its_site_Å": 0.01, "largest_move_of_a_host_atom_Å": 0.25, "the_cell's_moment_μB": 0, "highest_filled_orbital": {"eV": 0.75, "percent_on_the_guest": 4}, "lowest_empty_orbital": {"eV": 7.26, "percent_on_the_guest": 1}}}}}, "structure": {"host": {"relaxed_in": "r²SCAN", "relaxed_by": "our DFT code", "cell": {"a": 10.019, "b": 6.231, "c": 7.364, "beta": 132.87}, "sites": [["Ga", "2a", 0, 0, 0], ["Al", "2a", 0.0854, 0, 0.6667], ["Al", "2a", 0.5012, 0, 0.0005], ["Al", "2a", 0.5827, 0, 0.666], ["Al", "4b", 0.2511, 0.2502, 0.5008], ["Al", "4b", 0.3348, 0.2494, 0.1681], ["N", "2a", 0.3109, 0, 0.0007], ["N", "2a", 0.3929, 0, 0.6667], ["N", "2a", 0.8052, 0, 1], ["N", "2a", 0.8928, 0, 0.6602], ["N", "4b", 0.0613, 0.2506, 0.5008], ["N", "4b", 0.1471, 0.2548, 0.1709]], "starting_structure": "an ordered model of a disordered alloy, made by putting other elements into a structure from the Materials Project or the Crystallography Open Database and relaxing it with the learned potential PET-OMat"}, "defect_in_r²SCAN": {"supercell_vectors_Å": [[-5.009, -6.231, -5.396], [5.009, -6.231, 5.396], [-5.01, -6.231, 5.398]], "the_16_nearest_atoms_from_the_guest_by_charge_Å": {"-1": [["N", 0.65, -1.78, 1.02], ["N", 0.67, -0.02, -2.05], ["N", 0.68, 1.78, 1.05], ["N", -2.19, -0.02, -0.01], ["Al", 2.47, -1.61, 0.91], ["N", 3.08, -0.04, -0.01], ["Al", 2.48, -0.03, -1.84], ["Al", -2.53, -1.57, 0.89], ["Al", 2.56, 1.52, 0.9], ["Al", -2.57, 1.52, 0.89], ["Al", -2.55, -0.03, -1.8], ["Al", -0.02, 1.5, -2.74], ["Al", -0.05, 3.12, -0.04], ["Al", -0.01, -1.56, -2.71], ["Al", -0.01, -3.13, 0.01], ["Al", -0.02, -1.63, 2.69]], "-2": [["N", 0.67, 1.76, 1.04], ["N", 0.67, -1.76, 1.04], ["N", 0.7, 0.0, -2.05], ["N", -2.2, 0.0, 0.01], ["Al", 2.48, 1.56, 0.93], ["Al", 2.48, -1.56, 0.93], ["Al", 2.5, 0.0, -1.81], ["Al", -2.52, -1.55, 0.91], ["Al", -2.52, 1.55, 0.91], ["Al", -2.54, 0.0, -1.78], ["Al", 0.01, -1.54, -2.7], ["Al", 0.01, 1.54, -2.7], ["N", 3.11, 0.0, 0.02], ["Al", 0.01, 3.11, 0.04], ["Al", 0.01, -3.11, 0.04], ["Al", 0.01, 1.58, 2.71]]}}}, "notes": {"on all the methods": ["Charges from +2 to −2 were calculated, in a supercell of 64 atoms whose images lie 9.6 Å apart. There, at one mean-value k-point, away from Γ, VASP relaxed 57 defect structures with PBEsol, and then, with r²SCAN, the best at each charge that the defect held. A relaxation stops, often at its first step in the second functional, once it is predicted to gain under 4 meV more in the first or 8 meV in the second (16 after its first step), and that gain is counted. One that runs out of steps may have up to 50 meV left. The size correction (after Kumagai and Oba) uses a static permittivity of 8.0 to 9.3 by axis. Of the structures in PBEsol, 28 began from random distortions, at charges of +2, +1, 0, −1 and −2. Where PBEsol left other forms near the best there, the lowest few were relaxed in r²SCAN too. That stage found no clearly lower state that is counted.", "Only the nearest neighbours are listed, so longer bonds may be left out.", "Every value leaves out spin–orbit coupling, which in r²SCAN hardly changes the host's gap.", "The host was relaxed with its symmetry kept. On a coarser k-mesh that both codes took, VASP's gap with the supercell's PAW files differs from our DFT code's in HSE06 by −0.008 eV (−0.2%), and in DD-RSH-CAM by −0.045 eV (−0.7%). The conduction-band bottom is set by our DFT code's gap, so depths below it from VASP's cells would change by as much against VASP's own.", "DD-RSH-CAM's share of exact exchange comes from the electronic permittivity in r²SCAN, and wasn't made self-consistent. Fitted to the screening in the random-phase approximation on r²SCAN's bands, its inverse range is 1.44 Å⁻¹.", "The search can still miss a lower structure. In 91 settled defects of a random sample, twelve further random starting structures at each charge that they held lowered the least energy at some Fermi level by over 0.1 eV in 11, in r²SCAN's first supercell. The median of those falls was 0.4 eV (17% of the gap), and the largest 1.9 eV. Counting unstable charges too, 27 of 424 states fell by over 0.1 eV. This record's values include no such further random structures.", "To scale any error here, 0.1 eV is 1.9% of this crystal's gap in HSE06. The tests and other runs of ours that the methods' notes cite mostly used earlier builds of the programs."], "on r²SCAN": ["Aligned by the mean electrostatic potential, HSE06's valence-band top lies 0.63 eV below r²SCAN's, and its conduction-band bottom 0.11 eV above r²SCAN's, whose gap is 4.48 eV with the supercell's settings. Unless it is said below, a deep level stays put while those edges move, so its depth changes by that edge's shift.", "With r²SCAN, VASP also relaxed the states that are stable or nearly so in a larger supercell, of 128 atoms whose images lie 11.8 Å apart, and corrected them likewise. That changed their energies by +0.04 eV at −1, +0.06 eV at −1 with the hole trapped and +0.02 eV at −2. The results include those changes, while the structures and the relaxation that follows a capture are the first cell's. Any other charge takes the change of the nearest one that was repeated without a trapped carrier. Counting from the valence-band top, the first cell alone gave (0/−1) not settled; (−1/−2) at 2.28 eV.", "The level (0/−1) isn't given: a further hole may well be held like the one before it, but this method can't show how deeply. At the level (−1/−2) the hole is localised on a single N (one with 3 Al and 1 Na neighbours). Its energy is taken from the orbital that it empties, in the distorted cell with that orbital filled, since r²SCAN would spread it out, and moves with the valence-band top from r²SCAN to HSE06. It isn't known whether the defect can turn positive.", "At a charge of −2, it has 4 N at 2.16 to 2.20 Å, where Ga had 4 N at 1.94 Å. At a charge of −1 the defect has the localised hole. 68% of its orbital is on one N. The N's 3 bonds to Al, of 1.81 Å, lengthen by 0.08 Å, and its bond to Na, of 2.16 Å, lengthens by 0.02 Å.", "These energies put the crystal 2 meV per atom above its competing phases of other formulas, which is within the functional's error, so it is taken as level with them, which narrows the chemical potentials' range or fixes them.", "At a charge of −1 the defect can capture an electron from the conduction-band bottom, which frees 3.00 eV. The atoms then move, by 1.0 amu^½ Å in mass-weighted distance, and give 0.66 eV to phonons, so the emission peaks at 2.34 eV. Of that relaxation, 0.23 eV is the correction for the cell's size, mostly for the ions' polarisation beyond it. The motion and its forces are only those within the cell. By the forces that set off that motion, the phonons' mean energy is 78 meV, and so the Huang–Rhys factor is 8.4. That makes the band 0.54 eV wide at half its height in the cold, and 0.56 eV at 300 K. The two states' parabolas cross 2.1 eV up, which is the classical barrier to capture without light. Any error in HSE06's gap passes into these energies. Stiff modes rule the phonons' mean energy, so the Huang–Rhys factor is a lower bound. In our tests of an earlier version of this method in GaN, emission peaks were 0.15 to 0.9 eV too low, or 4 to 26% of its gap.", "These further numbers aren't settled. States at a charge of +1 and 0 aren't counted, since this method can't put a further, loosely held hole on the same footing as the trapped first one. If they are counted, then by r²SCAN's own states, at +2, +1, 0, −1 and −2, without the trapped one, (+1/0) lies 1.05 eV above the valence-band top, and (0/−1) lies 1.58 eV above the valence-band top.", "These numbers aren't settled, and are only for information. With the Fermi level at the valence-band top, the formation energy came out at 6.67 eV or less at a charge of 0. A bound isn't a run's energy, but that of the next charge with a weakly bound carrier added.", "N₂ is taken as no richer than at 1000 K and 1 bar, and all else is at 0 K. With the Fermi level less than 0.70 eV below the conduction-band bottom its energy is below zero, so it would form until it had pushed the Fermi level back.", "HSE06 often makes so wide a gap too narrow, by a few tenths of an eV or, in the widest, by over 2 eV, so levels may lie further from one edge or both than is given, and one just inside the true gap may be missed. The edges' error also passes into the formation energies of charged states, and of those with a shallow or localised carrier.", "The chemical potentials rest on energies at 0 K in r²SCAN, by our DFT code, of the elements, the host and any competing phases, each relaxed within its symmetry and searched for lower magnetic states in small cells. Those phases were picked from lists of known and predicted crystals by earlier calculations and learned potentials' estimates, so one may have been missed. Unmeasured cells that seem to be only the host with a little of the guest weren't counted."], "on HSE06": ["Our DFT code then relaxed the perfect cell and seven of the defect's structures in HSE06, on the same lattice. The perfect cell's atoms moved by up to 0.01 Å, which gained 0.01 eV, and the defect's structures were given the same moves beforehand. The valence-band top and the gap of 5.23 eV are HSE06's by our DFT code for the crystal's own cell, whose atoms were relaxed likewise, but on a k-mesh and with its symmetry kept. That hardly changed the gap.", "At each structure's end our DFT code searched for a lower electronic state, with the net spin free. The atoms were held in that search, so it can miss a state that is lower only once they have moved. For the states that count it found none more than 0.03 eV lower.", "At a charge of 0 the defect was also relaxed from this hybrid's state at a charge of −1, with a further hole put on another N nearby, which gave the state that counts, whose gain on relaxing is from there. It takes the larger supercell's change at −1, whatever is said of its own charge.", "With r²SCAN, VASP also relaxed the states that are stable or nearly so in a larger supercell, of 128 atoms whose images lie 11.8 Å apart, and corrected them likewise. That changed their energies by +0.06 eV at −1 and +0.02 eV at −2. HSE06 wasn't run in that cell, and its energies at those charges are given the same changes. Any other charge takes the change of the nearest one that was repeated without a trapped carrier. Where its own hole is spread and not trapped, that state takes the change of the one without it.", "As the Fermi level rises through the gap, the defect's charge goes from +1 to 0, then −1, then −2. (+1/0) lies 0.85 eV above the valence-band top and 4.38 eV below the conduction-band bottom. (0/−1) lies 1.32 eV above the valence-band top and 3.91 eV below the conduction-band bottom. (−1/−2) lies 1.84 eV above the valence-band top and 3.39 eV below the conduction-band bottom.", "Counting from the valence-band top, the study from r²SCAN's energies, in the same gap, has (0/−1) not settled; (−1/−2) at 2.23 eV. That study's energy at a charge of −1 isn't plain r²SCAN's, whose self-interaction tends to spread a carrier. The trapped hole's energy is taken from its orbital, as calculated in the same structure without that carrier.", "At a charge of −2, it has 4 N at 2.16 to 2.20 Å, where Ga had 4 N at 1.93 Å. At a charge of −1, with one unpaired electron and 67% of the atoms' spin on one N, it has 4 N at 2.15 to 2.21 Å, where Ga had 4 N at 1.93 Å. At a charge of 0, with two unpaired electrons and 67% of the atoms' spin on two N, it has 4 N at 2.15 to 2.21 Å, where Ga had 4 N at 1.93 Å. At a charge of +1, with three unpaired electrons and 72% of the atoms' spin on four N, it has 4 N at 2.18 to 2.22 Å, where Ga had 4 N at 1.93 Å.", "The defect's own relaxation in HSE06 gained 0.04 eV at +2, 0.03 eV at +1, 0.42 eV at 0, 0.15 eV at −1 and 0.01 eV at −2. With self-interaction taken out, the study in r²SCAN traps a hole 2.23 eV from the valence-band top, at a charge of −1. Methods can differ by half an eV or more on such a carrier, even on one structure.", "At a charge of −1 the defect can capture an electron from the conduction-band bottom, which frees 3.39 eV. The atoms then move, by 1.1 amu^½ Å in mass-weighted distance, and give 0.74 eV to phonons, so the emission peaks at 2.65 eV. Of that relaxation, 0.20 eV is the correction for the cell's size, mostly for the ions' polarisation beyond it. The motion and its forces are only those within the cell. By the forces that set off that motion, the phonons' mean energy is 76 meV, and so the Huang–Rhys factor is 9.7. That makes the band 0.56 eV wide at half its height in the cold, and 0.59 eV at 300 K. The two states' parabolas cross 2.4 eV up, which is the classical barrier to capture without light. Any error in HSE06's gap passes into these energies. Stiff modes rule the phonons' mean energy, so the Huang–Rhys factor is a lower bound. This hybrid's light, as it's calculated here, wasn't checked against measurement.", "HSE06 often makes so wide a gap too narrow, by a few tenths of an eV or, in the widest, by over 2 eV, so levels may lie further from one edge or both than is given, and one just inside the true gap may be missed.", "The search can miss holes that are trapped on separate anions, and the hybrid was given a further start for them only where its notes say so, on one choice of atoms. So a state with several holes may lie lower than any here, by some tenths of an eV or more, which would move or add levels on the valence band's side.", "A further hole began with its spin parallel to the others. "], "on DD-RSH-CAM": ["Our DFT code then relaxed the perfect cell and seven of the defect's structures in DD-RSH-CAM, on the same lattice. The perfect cell's atoms moved by up to 0.01 Å, which gained 0.00 eV, and the defect's structures were given the same moves beforehand. The valence-band top and the gap of 5.99 eV are DD-RSH-CAM's by our DFT code for the crystal's own cell, whose atoms were relaxed likewise, but on a k-mesh and with its symmetry kept. That hardly changed the gap. DD-RSH-CAM's share of exact exchange falls from 100% at short range to 23% at long range, which is the inverse of the crystal's electronic permittivity, and is half way between at 0.3 Å.", "At each structure's end our DFT code searched for a lower electronic state, with the net spin free. The atoms were held in that search, so it can miss a state that is lower only once they have moved. For the states that count it found none more than 0.03 eV lower.", "At a charge of 0 the defect was also relaxed from this hybrid's state at a charge of −1, with a further hole put on another N nearby, which gave the state that counts, whose gain on relaxing is from there. It takes the larger supercell's change at −1, whatever is said of its own charge.", "With r²SCAN, VASP also relaxed the states that are stable or nearly so in a larger supercell, of 128 atoms whose images lie 11.8 Å apart, and corrected them likewise. That changed their energies by +0.06 eV at −1 and +0.02 eV at −2. DD-RSH-CAM wasn't run in that cell, and its energies at those charges are given the same changes. Any other charge takes the change of the nearest one that was repeated without a trapped carrier. Where its own hole is spread and not trapped, that state takes the change of the one without it.", "As the Fermi level rises through the gap, the defect's charge goes from +1 to 0, then −1, then −2. (+1/0) lies 1.51 eV above the valence-band top and 4.48 eV below the conduction-band bottom. (0/−1) lies 2.01 eV above the valence-band top and 3.98 eV below the conduction-band bottom. (−1/−2) lies 2.51 eV above the valence-band top and 3.48 eV below the conduction-band bottom.", "Counting from the valence-band top, the study from r²SCAN's energies, in HSE06's gap of 5.2 eV, has (0/−1) not settled; (−1/−2) at 2.23 eV. That puts (−1/−2) 3.00 eV below HSE06's conduction-band bottom. That study's energy at a charge of −1 isn't plain r²SCAN's, whose self-interaction tends to spread a carrier. The trapped hole's energy is taken from its orbital, as calculated in the same structure without that carrier.", "At a charge of −2, it has 4 N at 2.16 to 2.21 Å, where Ga had 4 N at 1.94 Å. At a charge of −1, with one unpaired electron and 71% of the atoms' spin on one N, it has 4 N at 2.15 to 2.21 Å, where Ga had 4 N at 1.94 Å. At a charge of 0, with two unpaired electrons and 71% of the atoms' spin on two N, it has 4 N at 2.15 to 2.21 Å, where Ga had 4 N at 1.94 Å. At a charge of +1, with three unpaired electrons and 70% of the atoms' spin on three N, it has 4 N at 2.20 Å, where Ga had 4 N at 1.94 Å.", "The defect's own relaxation in DD-RSH-CAM gained 0.09 eV at +2, 0.12 eV at +1, 0.41 eV at 0, 0.26 eV at −1 and 0.01 eV at −2. With self-interaction taken out, the study in r²SCAN traps a hole 2.23 eV from the valence-band top, at a charge of −1. Methods can differ by half an eV or more on such a carrier, even on one structure.", "At a charge of −1 the defect can capture an electron from the conduction-band bottom, which frees 3.48 eV. The atoms then move, by 1.1 amu^½ Å in mass-weighted distance, and give 0.77 eV to phonons, so the emission peaks at 2.71 eV. Of that relaxation, 0.21 eV is the correction for the cell's size, mostly for the ions' polarisation beyond it. The motion and its forces are only those within the cell. By the forces that set off that motion, the phonons' mean energy is 78 meV, and so the Huang–Rhys factor is 9.9. That makes the band 0.57 eV wide at half its height in the cold, and 0.60 eV at 300 K. The two states' parabolas cross 2.4 eV up, which is the classical barrier to capture without light. Any error in DD-RSH-CAM's gap passes into these energies. Stiff modes rule the phonons' mean energy, so the Huang–Rhys factor is a lower bound. This hybrid's light, as it's calculated here, wasn't checked against measurement.", "The search can miss holes that are trapped on separate anions, and the hybrid was given a further start for them only where its notes say so, on one choice of atoms. So a state with several holes may lie lower than any here, by some tenths of an eV or more, which would move or add levels on the valence band's side.", "A further hole began with its spin parallel to the others. "]}, "run_times": ["HSE06 single point, with a search for lower states, in our DFT code, 2 runs (64 atoms): 52 to 151 s each on 8 vCPUs (AMD EPYC, Intel Xeon).", "HSE06 relaxation, with a search for lower states, in our DFT code, 8 runs (64 atoms): 97 to 1,060 s each on 8 vCPUs (AMD EPYC, Intel Xeon).", "HSE06 band edges of the host in our DFT code (16 atoms): 16 s on 16 vCPUs (AMD EPYC).", "HSE06 relaxation of the host's own cell in our DFT code (16 atoms): 155 s on 8 vCPUs (Intel Xeon).", "HSE06 band edges of the host in our DFT code (16 atoms): 84 s on 8 vCPUs (Intel Xeon).", "DD-RSH-CAM single point, with a search for lower states, in our DFT code, 2 runs (64 atoms): 77 to 236 s each on 8 vCPUs (AMD EPYC, Intel Xeon).", "DD-RSH-CAM relaxation, with a search for lower states, in our DFT code, 8 runs (64 atoms): 179 to 1,775 s each on 8 vCPUs (AMD EPYC, Intel Xeon).", "DD-RSH-CAM band edges of the host in our DFT code (16 atoms): 28 s on 16 vCPUs (AMD EPYC).", "DD-RSH-CAM relaxation of the host's own cell in our DFT code (16 atoms): 94 s on 8 vCPUs (AMD EPYC).", "DD-RSH-CAM band edges of the host in our DFT code (16 atoms): 79 s on 8 vCPUs (AMD EPYC).", "HSE06 single point of a reference in our DFT code, 2 runs (1 to 4 atoms): 16 to 38 s each on 8 vCPUs (AMD EPYC).", "r²SCAN single point, with a search for lower states, in our DFT code, 3 runs (64 atoms): 30 to 31 s each on 8 vCPUs (AMD EPYC).", "r²SCAN single point of a reference in our DFT code, 2 runs (1 to 4 atoms): 2 to 4 s each on 8 vCPUs (AMD EPYC)."]}